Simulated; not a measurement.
{"formula": "Ca3Ag4In7", "space_group": "C2/m", "property": "electric field gradients and quadrupole couplings", "method": {"name": "r²SCAN", "program": "dft", "known_error": "In our tests on 74 crystals, 83 quadrupole couplings of various elements lay typically 10% from the measured ones, and within 25% four times in five, though small ones can be far off."}, "notes": ["The gradients are for atoms at rest. Vzz is the tensor's principal value of largest size. A coupling is the size of eQVzz/h, for the isotope's tabulated quadrupole moment Q (Stone, IAEA, INDC(NDS)-0833, 2021). A site's number counts its element's sites in the structure's order.", "Spin–orbit coupling is left out, which can move the gradients at and beside In. In our tests it moved some heavy elements' by next to nothing, and Bi's in Bi₂Se₃ by over half."], "caution": "Some of these results are doubtful; see the notes after them.", "structure": {"cell": {"a": 17.076, "b": 4.588, "c": 10.551, "beta": 125.52}, "sites": [["Ca", "2a", 0, 0, 0], ["Ca", "4i", 0.3068, 0, 0.3027], ["Ag", "4i", 0.1225, 0, 0.837], ["Ag", "4i", 0.3396, 0, 0.7298], ["In", "2c", 0, 0, 0.5], ["In", "4i", 0.1571, 0, 0.4251], ["In", "4i", 0.323, 0, 0.9741], ["In", "4i", 0.4953, 0, 0.7053]], "relaxed_in": "r²SCAN", "starting_structure": "a calculated one from the Alexandria database"}, "values": {"sites": {"Ca1": {"Vzz_1e21_V_per_m2": 0.82, "asymmetry": 0.72, "isotope": "43Ca", "quadrupole_coupling_size_MHz": 0.811, "highest_NQR_line_MHz": 0.164}, "Ca2": {"Vzz_1e21_V_per_m2": 1.34, "asymmetry": 0.35, "isotope": "43Ca", "quadrupole_coupling_size_MHz": 1.32, "highest_NQR_line_MHz": 0.28}, "Ag1": {"Vzz_1e21_V_per_m2": 3.78, "asymmetry": 0.54}, "Ag2": {"Vzz_1e21_V_per_m2": -2.73, "asymmetry": 0.56}, "In1": {"Vzz_1e21_V_per_m2": -8.98, "asymmetry": 0.1, "Vzz_axis": "at 25° to its shortest bond (to Ag)", "isotope": "115In", "quadrupole_coupling_size_MHz": 168, "highest_NQR_line_MHz": 27.9}, "In2": {"Vzz_1e21_V_per_m2": -9.58, "asymmetry": 0.97, "isotope": "115In", "quadrupole_coupling_size_MHz": 179, "highest_NQR_line_MHz": 27.4}, "In3": {"Vzz_1e21_V_per_m2": -5.04, "asymmetry": 0.78, "Vzz_axis": "at 33° to its shortest bond (to Ag)", "isotope": "115In", "quadrupole_coupling_size_MHz": 94.1, "highest_NQR_line_MHz": 14.9}, "In4": {"Vzz_1e21_V_per_m2": -5.94, "asymmetry": 0.58, "Vzz_axis": "at 34° to its shortest bond (to Ag)", "isotope": "115In", "quadrupole_coupling_size_MHz": 111, "highest_NQR_line_MHz": 18.0}}}, "ground_state": {"method": "r²SCAN", "program": "dft", "energy_above_hull_meV_per_atom": 36, "magnetic_order": "none"}, "notes_on_the_results": {"notes": ["By Löwdin's projections, In1's p orbital along the axis of Vzz holds 0.91 electrons, and the two across it 0.68 each on average; In2's p orbital along the axis of Vzz holds 0.94 electrons, and the two across it 0.69 each on average; In4's p orbital along the axis of Vzz holds 0.83 electrons, and the two across it 0.76 each on average. These counts move charge from anions to cations, so they compare only between sites with like neighbours, and to about 0.03 electron. In our tests such counts followed large changes of a gradient, but not always those of about 10%.", "At Ca1, Ca2, Ag1 and Ag2, a coarser mesh of k-points may change the gradient by up to a quarter, or by 0.04 × 10²¹ V/m² where it is small.", "Where the asymmetry is near 1, Vzz's sign and axis say little."]}, "run_times": {"this_property": ["r²SCAN single point with electric field gradients, 2 runs (14 atoms): 18 s (288 k-points) and 33 s (576 k-points) on 16 vCPUs (AMD EPYC).", "r²SCAN single point (14 atoms, 288 k-points): 31 s on 16 vCPUs (AMD EPYC).", "Together these used 22 vCPU-minutes."]}}